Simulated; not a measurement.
{"formula": "Ba3Sc2UO9", "space_group": "P-3m1", "property": "effective masses", "method": {"name": "r²SCAN without spin–orbit coupling or phonons, as the bare bands' conductivity masses, averaged over each edge's carriers at 300 K", "program": "The DFT code and BoltzTraP2 26.3.1"}, "notes": ["A carrier's mass is the harmonic mean over directions.", "The distance to the next band is the least at one k-point, among the states within 0.1 eV of the edge.", "A density-of-states mass gives the effective density of states at 300 K, and can lie under the conductivity mass where a band isn't parabolic.", "Values are capped at 50 mₑ. A heavier mass is only rough, and the interpolation's noise can make it far too light.", "In reality an actinide's 5f bands are much changed by spin–orbit coupling and by correlation, which are left out, so the figures for any edge that is made of them are only a rough guide.", "The remaining notes are on the crystal's structure and ground state.", "Where empty 5f levels set the gap, that in r²SCAN can be far narrower than a hybrid functional's, and we haven't tested it against measurement.", "With spin–orbit coupling a gap in r²SCAN is usually too narrow, so it needn't be nearer the real one than the gap without."], "caution": "Some of these results are doubtful; see the notes after them.", "structure": {"cell": {"a": 5.942, "c": 7.336}, "sites": [["Ba", "1a", 0, 0, 0], ["Ba", "2d", "1/3", "2/3", 0.314], ["Sc", "2d", "1/3", "2/3", 0.8486], ["U", "1b", 0, 0, 0.5], ["O", "3e", 0.5, 0, 0], ["O", "6i", 0.1647, 0.8353, 0.6643]], "relaxed_in": "r²SCAN", "starting_structure": "a calculated one, made by putting other elements into a structure from the Materials Project or the Crystallography Open Database and relaxing it with the learned potential PET-OMat"}, "values": {"electron_mass_mₑ": "over 50", "electron_masses_by_direction_mₑ": {"in the ab plane": "over 50", "along c": 27}, "electron_density_of_states_mass_mₑ": 32, "effective_density_of_conduction_states_at_300_K_per_cm3": 4.5e+21, "conduction_bottom_at": "L", "distance_to_the_next_conduction_band_eV": 0.77, "hole_mass_mₑ": 1.7, "hole_masses_by_direction_mₑ": {"in the ab plane": 1.5, "along c": 2.5}, "hole_density_of_states_mass_mₑ": 5.3, "effective_density_of_valence_states_at_300_K_per_cm3": 3.1e+20, "valence_top_at": "L", "distance_to_the_next_valence_band_eV": 0.03}, "ground_state": {"method": "r²SCAN", "program": "dft", "energy_above_hull_meV_per_atom": 0, "magnetic_order": "none"}, "notes_on_the_results": {"notes": ["Electrons, whose edge lies at L: 1200 mₑ in the ab plane and 27.0 along c, with a harmonic mean of 77. Their density-of-states mass, with all bands and valleys, is 31.9 mₑ. At the edge's own wavevector, the next band lies 0.82 eV higher. Among the states within 0.1 eV of the edge, that vertical distance falls to about 0.77 eV.", "The gap of these bands, 1.97 eV, is well under HSE06's with spin–orbit coupling, 3.39, so their edges may be other states than the real ones, or have other shapes."], "on_the_method": {"known_error": "We have no test on bands as narrow as its electrons', whose masses depend strongly on the functional, and whose real carriers often hop as small polarons."}}, "run_times": {"this_property": ["r²SCAN single point with band energies, 2 runs (15 atoms, 48 k-points): 11 s (bands at 2 k-points) and 18 s (bands at 38 k-points) on 4 vCPUs (Intel Xeon).", "r²SCAN single point with band energies, 5 runs (15 atoms, 48 k-points): from 10 s (bands at 66 k-points) to 25 s (bands at 320 k-points) on 16 vCPUs (Intel Xeon), summing to 86 s.", "BoltzTraP2, band interpolation and Boltzmann transport (15 atoms, 5 bands, 554 irreducible k-points): 22 s on 4 vCPUs (AMD EPYC).", "Together these used 26 vCPU-minutes."]}}